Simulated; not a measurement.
{"formula": "Gd5Au2Sb", "space_group": "I4/mcm", "property": "surface energy and work function", "of": {"face": "(1 0 1)", "terminations": ["Gd, with Gd at 0.12 Å and Gd at 0.24 Å beneath it as cut", "Au, with Gd at 0.43 Å beneath it as cut"]}, "method": {"name": "r²SCAN on a slab", "program": "dft", "known_error": "In our r²SCAN tests on four faces of Fe and Ni, work functions were 0.25 to 1.0 eV too low, and Fe's mean surface energy matched measurement; other magnets' are untested."}, "notes": ["The slab was started in the crystal's magnetic order, and no other was tried at the face.", "The surface stress is rough: in our test on one face of a metal, it went from 0.8 to 1.9 N/m with the mesh and the thickness.", "The moments are sizes, for each element's outermost atoms, however deep those lie. Each is within a sphere whose radius is about 0.4 of its atom's shortest bond, so a change in that bond at the face changes the value by that alone.", "The cut breaks 12.6 Gd–Gd (3.54 to 3.91 Å), 11.0 Gd–Au (3.07 to 3.09 Å), 7.9 Gd–Sb (3.31 to 3.50 Å) and 1.6 Au–Au (2.93 Å) bonds per nm², for the two new faces together.", "The slab's two sides differ, so its energy and stress are their means, and any pair of numbers is in the order of the terminations.", "The slab is bare and stoichiometric. A learned potential (PET-OMat, with Tb for Gd) chose its cut and starting positions, from which r²SCAN relaxed it, with its middle held. A reconstruction may have been missed, and no other thickness was tried.", "The values leave out spin–orbit coupling.", "The remaining notes are on the crystal's structure and ground state.", "r²SCAN can choose the wrong magnetic order in a metal."], "structure": {"cell": {"a": 7.901, "c": 13.987}, "sites": [["Gd", "4c", 0, 0, 0], ["Gd", "16l", 0.1624, 0.6624, 0.1447], ["Au", "8h", 0.3691, 0.8691, 0], ["Sb", "4a", 0, 0, 0.25]], "relaxed_in": "r²SCAN", "starting_structure": "a calculated one from the Open Quantum Materials Database", "slab": {"atoms": 32, "thickness_A": 13.8, "surface_cell": {"a": 7.9, "b": 8.95, "gamma": 116.2}}}, "values": {"mean_surface_energy_J_per_m2": 1.07, "work_function_eV": [3.04, 3.4], "mean_tensile_surface_stress_averaged_over_directions_N_per_m": 0.7, "outer_atoms_move_out_from_slab_middle_A": [{"Gd": -0.36}, {"Au": -0.25}], "moment_within_spheres_of_topmost_atoms_μB": [{"Gd": 7.5}, {"Gd": 7.35}], "their_moment_within_spheres_in_the_crystal_μB": [{"Gd": 7.39}, {"Gd": 7.39}]}, "ground_state": {"method": "r²SCAN", "program": "dft", "energy_above_hull_meV_per_atom": 12, "magnetic_order": "ferromagnetic"}, "notes_on_the_results": {"notes": ["Another cut of this face gives 1.06 J/m²."]}, "run_times": {"this_property": ["The learned potential PET-OMat, first guess at the structure, which DFT may not use (16 atoms): 13 s on 4 vCPUs (AMD EPYC).", "The learned potential PET-OMat, screening and relaxations of candidate slabs, 3 runs (at most 96 atoms): from 66 s (1 face) to 3.4 min (13 faces) on 16 vCPUs (AMD EPYC), summing to 6.0 min.", "r²SCAN relaxation in a fixed cell, 6 runs (spin-polarised, cell with vacuum): from 2.2 min (32 atoms, 25 k-points, 5 steps) to 16 min (64 atoms, 15 k-points, 6 steps) on 16 vCPUs (Intel Xeon), summing to 48 min.", "r²SCAN single point, 11 runs (spin-polarised): from 1.7 min to 18 min (both of those: 32 atoms, 49 k-points, cell with vacuum) on 16 vCPUs, summing to 86 min.", "Together these used 37 vCPU-hours.", "These runs were for 6 cuts of its faces together."]}}